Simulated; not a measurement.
{"material": "amorphous Si₇₄Al₂₆ oxide", "family": "silicate glasses and oxynitrides", "design": {"base": "Si", "second": "Al", "second_percent": 26, "third": null, "third_percent": 0, "fourth": null, "fourth_percent": 0, "nitrogen": 0}, "nominal_atomic_percent": {"Al": 9.06, "O": 65.16, "Si": 25.78}, "method": "One cell of this glass, which learned potentials quenched from the melt and DFT then relaxed. One cell's values scatter about the glass's. Springs kept the hot anions from pairing. So fast a quench leaves more disorder than a real glass has, and the composition may really crystallise or unmix. VASP then calculated the cells in r²SCAN+rVV10 at one k-point, without spin. A cell counts as relaxed if no force is over 0.15 eV/Å. A learned potential proposes how the ions follow a strain or a field, and directions in which it slides are pinned. That can leave one cell's modulus a fifth too high. The moduli are Voigt's averages, an upper bound. Neighbours are counted within 1.32 times the cation's usual distance to its three nearest anions, and their means are over the cations. The mean bond length averages each kind of bond's median. The formation energy is from the elements' crystals and molecules, whose runs had their own cutoff and k-meshes, with no correction. The electrons' responses are plain r²SCAN's. The spectrum is of independent electrons on a finer mesh, with the empty bands raised by HSE06's shift. Tauc's line is fitted where α is 30,000 to 200,000 per cm, and no gap is given where it ends well below the cells' lowest transitions. The index is at 633 nm, from ε∞ in a finite field, with that spectrum's dispersion.", "check_against_measurements": {"summary": "Against measurements on dense films and bulk glasses of oxides and oxynitrides, this method's mean error, and its root-mean-square error in a change, were: density 1% low and 5% (45 cases); Young's modulus 18% low and 21% (29 cases); index 1% high and 3% (34 cases); dielectric constant κ 3% low and 37% (76 cases); Tauc gap 13% low and 23% (31 cases, and 1 with no value). Over amorphous materials of all sorts, they were 1% high and 2% for 50 bond lengths, and 1% high and 13% for 53 coordination numbers. No formation energy or thermal conductivity was compared.", "properties": {"density": {"bar": "met", "least_change_taken_as_resolved": "12%"}, "Young's modulus": {"bar": "missed, with an error in a change of 21% (23% among films), against a bar of 11% and 64% for predicting no change", "least_change_taken_as_resolved": "26%"}, "refractive index": {"bar": "missed, with an error in a change of 4.1% among films, against a bar of 3.5% and 19% for predicting no change", "least_change_taken_as_resolved": "7%"}, "dielectric constant κ": {"bar": "missed, with an error in a change of 37% (45% among films), against a bar of 15% and 90% for predicting no change", "least_change_taken_as_resolved": "57%"}, "Tauc gap": {"bar": "missed, with an error in a change of 23%, against a bar of 9% and 39% for predicting no change", "least_change_taken_as_resolved": "26%"}, "mean bond length": {"bar": "missed, with an error in a change of 2.7% among films, against a bar of 2% and 22% for predicting no change", "least_change_taken_as_resolved": "4%"}, "mean coordination number": {"bar": "missed, with an error in a change of 13% (15% among films), against a bar of 10% and 69% for predicting no change", "least_change_taken_as_resolved": "17%"}}}, "atoms_in_the_cell": {"Al": 10, "O": 67, "Si": 26}, "density_g_per_cm3": 2.36, "youngs_modulus_gpa": 70.692, "mean_coordination": 3.972, "mean_bond_length_angstrom": 1.653, "formation_energy_ev_per_atom": -2.99, "static_dielectric_constant": 4.648, "refractive_index": 1.501, "tauc_gap_ev": 6.472, "bulk_modulus_gpa": 45.12, "shear_modulus_gpa": 28.531, "electronic_dielectric_constant": 2.228, "hse06_gap_between_levels_at_gamma_ev": 6.225, "failures": [], "structure_from_the_learned_potential": {"cubic_cell_side_angstrom": 11.35, "positions_angstrom": {"Al": [[5.143, 9.96, 5.638], [4.698, 6.971, 9.134], [1.891, 8.445, 2.946], [6.744, 3.048, 5.415], [9.622, 10.143, 10.01], [9.097, 2.703, 2.651], [2.479, 7.891, 10.224], [2.553, 5.567, 3.698], [3.337, 9.397, 7.655], [3.98, 7.542, 4.88]], "O": [[3.615, 2.637, 0.269], [5.121, 1.596, 2.076], [10.529, 10.268, 5.575], [4.476, 1.782, 6.896], [2.923, 8.778, 0.232], [7.801, 1.82, 6.036], [5.72, 3.598, 10.254], [3.101, 7.241, 3.334], [1.163, 4.796, 10.365], [8.833, 11.069, 7.356], [1.037, 8.859, 4.398], [9.008, 5.725, 6.739], [6.754, 6.918, 6.778], [4.067, 8.618, 6.255], [3.309, 3.706, 9.254], [0.992, 5.074, 3.19], [2.859, 2.115, 4.875], [10.178, 5.359, 0.099], [6.434, 10.951, 3.184], [0.187, 4.855, 5.635], [10.505, 9.398, 8.235], [7.424, 8.552, 2.642], [10.375, 9.499, 0.137], [0.394, 7.255, 6.967], [1.638, 9.543, 7.543], [6.221, 4.194, 6.608], [7.648, 1.913, 3.087], [8.838, 8.478, 6.417], [3.231, 6.23, 10.025], [7.658, 4.712, 0.282], [8.283, 7.303, 0.009], [0.531, 2.653, 4.037], [9.692, 2.011, 1.22], [1.792, 5.261, 7.829], [5.294, 8.816, 4.19], [6.603, 0.835, 8.153], [4.453, 10.703, 7.725], [0.615, 8.065, 1.77], [6.147, 6.314, 2.756], [5.134, 9.373, 1.535], [6.671, 10.677, 5.991], [9.829, 3.942, 3.596], [3.637, 0.019, 0.602], [6.207, 7.39, 9.782], [4.442, 1.374, 9.506], [5.557, 1.815, 4.592], [4.006, 11.141, 5.064], [1.042, 0.192, 4.223], [2.714, 9.892, 2.517], [8.095, 9.385, 9.786], [8.759, 6.21, 2.185], [10.425, 5.03, 8.827], [2.41, 1.595, 2.372], [2.428, 6.186, 5.435], [4.607, 5.949, 7.762], [6.603, 4.134, 4.037], [10.659, 2.943, 10.37], [8.068, 2.389, 10.515], [0.901, 7.912, 9.533], [7.847, 4.558, 8.982], [8.702, 7.041, 8.874], [3.996, 4.671, 3.262], [5.065, 6.074, 5.107], [9.816, 0.461, 10.297], [8.124, 6.841, 4.54], [10.653, 10.129, 2.842], [3.682, 8.404, 9.019]], "Si": [[7.616, 6.98, 3.028], [5.458, 5.167, 3.68], [4.295, 2.835, 10.171], [0.003, 4.191, 4.119], [6.056, 9.409, 2.848], [5.692, 5.684, 6.65], [8.98, 5.542, 8.353], [7.312, 3.792, 10.319], [1.715, 1.6, 3.837], [1.171, 5.883, 6.463], [4.152, 1.329, 5.385], [10.939, 4.519, 10.28], [4.993, 0.813, 8.116], [7.733, 7.832, 9.925], [6.23, 1.196, 3.159], [0.576, 8.464, 8.063], [10.947, 9.233, 1.548], [8.232, 7.019, 6.123], [3.605, 9.854, 1.189], [9.644, 9.796, 6.829], [0.178, 10.194, 4.311], [7.475, 0.453, 6.828], [2.367, 4.993, 9.309], [9.565, 1.891, 10.956], [8.737, 5.888, 0.606], [3.666, 1.451, 1.358]]}}, "structure_relaxed_by_dft": {"cubic_cell_side_angstrom": 11.34, "positions_angstrom": {"Al": [[5.14, 9.95, 5.637], [4.688, 6.959, 9.117], [1.903, 8.439, 2.943], [6.752, 3.051, 5.397], [9.608, 10.127, 9.992], [9.086, 2.705, 2.645], [2.478, 7.877, 10.225], [2.552, 5.562, 3.694], [3.33, 9.388, 7.648], [3.985, 7.54, 4.869]], "O": [[3.601, 2.639, 0.269], [5.092, 1.592, 2.086], [10.522, 10.247, 5.582], [4.464, 1.779, 6.894], [2.931, 8.76, 0.242], [7.805, 1.821, 6.013], [5.712, 3.596, 10.253], [3.107, 7.232, 3.326], [1.173, 4.782, 10.359], [8.829, 11.064, 7.358], [1.048, 8.847, 4.396], [8.992, 5.712, 6.73], [6.74, 6.911, 6.782], [4.059, 8.613, 6.247], [3.311, 3.697, 9.232], [0.988, 5.079, 3.186], [2.854, 2.121, 4.862], [10.177, 5.369, 0.09], [6.427, 10.947, 3.193], [0.184, 4.857, 5.631], [10.489, 9.388, 8.249], [7.436, 8.555, 2.642], [10.33, 9.482, 0.144], [0.386, 7.255, 6.962], [1.63, 9.538, 7.55], [6.213, 4.184, 6.594], [7.632, 1.919, 3.061], [8.829, 8.466, 6.429], [3.234, 6.22, 10.017], [7.66, 4.699, 0.293], [8.257, 7.294, 0.015], [0.518, 2.657, 4.027], [9.69, 2.01, 1.22], [1.789, 5.264, 7.821], [5.297, 8.806, 4.187], [6.601, 0.843, 8.139], [4.455, 10.687, 7.716], [0.627, 8.073, 1.761], [6.148, 6.314, 2.736], [5.151, 9.367, 1.525], [6.67, 10.667, 5.985], [9.806, 3.948, 3.592], [3.619, 0.016, 0.596], [6.196, 7.376, 9.762], [4.443, 1.368, 9.504], [5.555, 1.824, 4.592], [4.014, 11.134, 5.049], [1.036, 0.193, 4.233], [2.75, 9.879, 2.538], [8.077, 9.379, 9.768], [8.771, 6.215, 2.187], [10.43, 5.03, 8.81], [2.383, 1.589, 2.363], [2.429, 6.187, 5.429], [4.584, 5.943, 7.743], [6.611, 4.137, 4.022], [10.638, 2.944, 10.354], [8.05, 2.369, 10.515], [0.9, 7.894, 9.536], [7.847, 4.542, 8.982], [8.697, 7.026, 8.874], [3.994, 4.665, 3.256], [5.069, 6.072, 5.091], [9.817, 0.454, 10.279], [8.104, 6.842, 4.538], [10.641, 10.111, 2.851], [3.67, 8.391, 9.01]], "Si": [[7.617, 6.979, 3.02], [5.46, 5.166, 3.663], [4.289, 2.831, 10.163], [11.333, 4.198, 4.112], [6.062, 9.405, 2.848], [5.679, 5.675, 6.636], [8.976, 5.529, 8.346], [7.307, 3.78, 10.319], [1.701, 1.603, 3.834], [1.168, 5.886, 6.455], [4.146, 1.335, 5.378], [10.935, 4.516, 10.266], [4.991, 0.811, 8.11], [7.72, 7.824, 9.914], [6.216, 1.201, 3.155], [0.57, 8.454, 8.068], [10.921, 9.221, 1.547], [8.217, 7.012, 6.122], [3.617, 9.843, 1.193], [9.633, 9.786, 6.836], [0.181, 10.179, 4.318], [7.477, 0.458, 6.815], [2.37, 4.985, 9.296], [9.557, 1.88, 10.945], [8.734, 5.884, 0.607], [3.644, 1.448, 1.356]]}}, "run_times": ["melt and quench on the learned potential PET-MAD-S 1.6 (with VASP's single points, to correct its pressure) (103 atoms): 8,175 s on 4 vCPUs (AMD EPYC).", "r²SCAN+rVV10 relaxation in VASP, 6 runs (98 to 103 atoms): 232 to 566 s each on 16 vCPUs (AMD EPYC, Intel Xeon).", "r²SCAN response to a field in VASP, 4 runs (98 to 103 atoms): 997 to 1,367 s each on 16 vCPUs (AMD EPYC, Intel Xeon).", "r²SCAN+rVV10 force constants in VASP, 4 runs (98 to 103 atoms): 367 to 574 s each on 16 vCPUs (AMD EPYC, Intel Xeon).", "r²SCAN+rVV10 elastic constants in VASP, 6 runs (98 to 103 atoms): 720 to 1,026 s each on 16 vCPUs (AMD EPYC, Intel Xeon).", "HSE06 levels in VASP, 4 runs (98 to 103 atoms): 103 to 165 s each on 16 vCPUs (AMD EPYC, Intel Xeon).", "r²SCAN optical spectrum in VASP, 4 runs (98 to 103 atoms): 355 to 696 s each on 16 vCPUs (AMD EPYC, Intel Xeon).", "melt and quench on the learned potential PET-MAD-S 1.6, 5 runs (98 to 103 atoms): 3,078 to 7,748 s each on 4 vCPUs (AMD EPYC, Intel Xeon).", "r²SCAN response to a field in VASP (again, by damped steps, as the Born charges had missed their sum rule), 3 runs (98 to 103 atoms): 985 to 2,773 s each on 16 vCPUs (AMD EPYC, Intel Xeon)."]}